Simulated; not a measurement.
{"formula": "SiO2", "space_group": "Pna2_1", "property": "orbital make-up of the electronic states", "method": {"name": "r²SCAN, with Löwdin's projections of the states", "program": "our DFT code", "known_error": "In our tests on 61 crystals, our DFT code and VASP agreed within 0.05 eV on a centre and 1 point on a share nine times in ten, but another choice of orbitals often changes a share by 10 to 60% of itself, and typically moves a centre by 0.1 eV, or by 0.3 for an early metal's d and 0.7 for a metal's p."}, "notes": ["Our DFT code projects the states on free atoms' orbitals, made orthogonal by Löwdin's method, and our own script averages over energy, so counts and shares are approximate.", "A shell's centre is the mean energy of the middle 80% of its filled states, over all its element's atoms, and its marks are the means around their 10% and 90% points. Its count includes its share of the bonds, so a formally empty shell has one too.", "What a shell has below the lowest energy that is counted, as in the 2s bands of N, O and F, is left out, so its count can be short.", "Energies are from the valence-band top, and states are counted down to −12 eV. A shell may have gaps between its marks, so its centre is a mean and needn't be a level. Weight in a distant band can pull a mark far out, and the centre too.", "The shares of the highest filled and the lowest empty state are means over any states that are degenerate with them. Those within 0.3 eV can differ, since a flatter band nearby can outweigh that state.", "The remaining notes are on the crystal's structure and ground state.", "A real form can lie above another if it is made at high pressure or temperature. DFT can also misrank two forms, as r²SCAN puts rutile above anatase, and hcp Co above bcc.", "The gap in r²SCAN is typically 20 to 30% too narrow, by our tests."], "caution": "Some of these results are doubtful; see the notes after them.", "values": {"filled_shells": {"Si 3p": {"electrons_per_atom": 0.9, "centre_eV": -4.51, "lower_mark_eV": -6.7, "upper_mark_eV": -1.8}, "O 2p": {"electrons_per_atom": 5.2, "centre_eV": -2.62, "lower_mark_eV": -6.6, "upper_mark_eV": -0.4}}, "shares_within_0.3_eV_of_the_valence_band_top_percent": {"O 2p": 98, "Si 3p": 1, "the rest": 1}, "shares_within_0.3_eV_of_the_conduction_band_bottom_percent": {"Si 3p": 6, "O 2p": 3, "the rest": 91}, "shares_of_the_highest_filled_state_percent": {"O 2p": 98, "the rest": 1}, "shares_of_the_lowest_empty_state_percent": {"O 2p": 2, "the rest": 98}}, "structure": {"cell": {"a": 5.041, "b": 6.971, "c": 5.014}, "sites": [["Si", "4a", 0.0454, 0.1249, 0], ["O", "4a", 0.0159, 0.053, 0.3043], ["O", "4a", 0.1565, 0.6994, 0.4469]], "relaxed_in": "r²SCAN", "starting_structure": "a calculated one from the Alexandria database"}, "ground_state": {"method": "r²SCAN", "program": "our DFT code", "energy_above_hull_meV_per_atom": 6, "magnetic_order": "none"}, "notes_on_the_results": {"notes": ["The rest of the states lies in shells that aren't named, such as most elements' outer s, or in no orbital, as between the atoms. At the conduction-band bottom it is so large that the named shells are a poor description.", "The remaining notes are on the crystal's structure and ground state.", "The crystal lies 6 meV per atom above another structure of this formula, a measured one (COD 9005017) in space group P3_221."]}, "run_times": {"this_property": ["Our DFT code, r²SCAN single point with density of states (12 atoms, 100 k-points, 968-point k-mesh for the density of states): 26 s on 16 vCPUs (Intel Xeon)."]}}